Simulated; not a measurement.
{"formula": "CePdSn", "space_group": "P-62m", "property": "band gap", "method": {"name": "HSE06, without phonons or spin–orbit coupling", "program": "dft", "known_error": "In our tests HSE06 closed several narrow gaps, of up to 0.3 eV, and an optical one of 0.75 eV. A zero can also be false where the real crystal has a lower symmetry."}, "notes": ["The remaining notes are on the crystal's structure and ground state.", "r²SCAN leaves the 4f electron of trivalent Ce at the Fermi level, which can make an insulator a metal. A partly filled 4f shell has several states in r²SCAN, and a calculation can end in one that is up to 0.1 eV per atom above the lowest.", "r²SCAN can give a metal moments that are too large, or that the real one lacks, and can choose the wrong order."], "caution": "The crystal's structure or ground state is in some doubt; see the notes after the results.", "structure": {"cell": {"a": 7.616, "c": 4.185}, "sites": [["Ce", "3f", 0.4157, 0, 0], ["Pd", "1a", 0, 0, 0], ["Pd", "2d", "1/3", "2/3", 0.5], ["Sn", "3g", 0.7512, 0, 0.5]], "relaxed_in": "r²SCAN", "starting_structure": "a calculated one from the Materials Project"}, "values": {"band_gap_eV": 0.0}, "ground_state": {"method": "r²SCAN", "program": "dft", "energy_above_hull_meV_per_atom": 0, "band_gap_eV": 0.0, "band_gap_with_spin_orbit_eV": 0.0, "magnetic_order": "antiferromagnetic", "kind_of_order_is_decided_in_this_method": false}, "notes_on_the_results": {"notes": ["The remaining notes are on the crystal's structure and ground state.", "The magnetic order is undecided, since the lowest states are too close to rank with confidence.", "Spin–orbit coupling takes the ground state's density of states at the Fermi level from 0.31 to 0.39 per eV per atom."]}, "run_times": {"this_property": ["HSE06 single point with band energies, 2 runs (18 atoms, 4×4×4 k-mesh, bands at 7 k-points, spin-polarised): 11 to 15 min each on 32 vCPUs (AMD EPYC).", "PBEsol+U single point, 2 runs (18 atoms, 2×2×2 k-mesh, spin-polarised): 17 to 34 s each on 4 vCPUs (AMD EPYC 9R45).", "PBEsol+U search for the lowest filling of the orbitals (18 atoms, 2×2×2 k-mesh, spin-polarised, light settings): 1.9 min on 4 vCPUs (Intel Xeon Platinum 8488C).", "Together these used 14 vCPU-hours."]}}